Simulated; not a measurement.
{"formula": "K3TbSi2O7", "space_group": "P6_3/mcm", "property": "band gap under pressure", "method": {"name": "r²SCAN, from cells of slightly less and more volume with the shape and atoms relaxed, at 0 K", "program": "our DFT code", "known_error": "In our tests of r²SCAN on nine mostly stiff crystals without moments, the gap's dE/d ln V was on average 1.0 eV from the measured one and its dE/dP 7 meV per GPa, though a soft crystal's error per GPa can be many times that; none of those tests used our PAW files with 4f in the core."}, "notes": ["With 4f held in the core, the band edges are those of the other electrons, and the real crystal may have a 4f level between them.", "The remaining notes are on the crystal's structure and ground state.", "Tb is calculated as trivalent, with its 4f electrons held in the core, so their moment and levels are left out. Its PAW file is pslibrary's, regenerated with an added f projector that was set by agreement with VASP.", "Tb's filled 4f level can really lie above the anions' bands, and narrow the gap greatly.", "The gap in r²SCAN is usually too narrow, unless a real 4f level lies inside it."], "caution": "The crystal's structure or ground state is in some doubt; see the notes after the results.", "values": {"gap_slope_with_pressure_meV_per_GPa": 27.2, "gap_slope_with_log_volume_eV": -2.61, "least_direct_gap_slope_with_log_volume_eV": -2.61, "hydrostatic_bulk_modulus_GPa": 96.0}, "structure": {"cell": {"a": 9.889, "c": 14.387}, "sites": [["K", "2b", 0, 0, 0], ["K", "4c", "1/3", "2/3", 0.25], ["K", "12k", 0.3316, 0, 0.0899], ["Tb", "2a", 0, 0, 0.25], ["Tb", "4d", "1/3", "2/3", 0], ["Si", "12k", 0.3414, 0, 0.643], ["O", "6g", 0.5934, 0, 0.25], ["O", "12k", 0.1776, 0, 0.6471], ["O", "24l", 0.1549, 0.4767, 0.5922]], "relaxed_in": "r²SCAN", "starting_structure": "a measured one from the Crystallography Open Database"}, "ground_state": {"method": "r²SCAN", "program": "our DFT code", "energy_above_hull_meV_per_atom": 0, "band_gap_eV": 4.26, "magnetic_order_without_4f_moments": "none"}, "notes_on_the_results": {"notes": ["With 2% less and more volume (steps of 0.02 in ln V), and the shape and atoms relaxed, the pressure changes by +2.00 and −1.84 GPa, which is a bulk modulus of 96.0 GPa. Each 1% of volume changes a by 0.34% and c by 0.33%.", "The r²SCAN gap changes by +52 meV when squeezed and by −52 meV when stretched, so dE/d ln V is −2.61 eV and dE/dP is 27.2 meV per GPa.", "The gap stays direct, so the least direct gap has nearly the same slope.", "The remaining notes are on the crystal's structure and ground state.", "Learned potentials relaxed some other structures of this formula and put them higher, and DFT didn't calculate them, so one may still be lower."]}, "run_times": {"this_property": ["Our DFT code, r²SCAN relaxation in a fixed cell, 5 runs (78 atoms, 48 k-points): from 28 s (4 steps) to 1.7 min (2 steps) on 16 vCPUs, summing to 5.1 min.", "Our DFT code, r²SCAN single point with band energies, 3 runs (78 atoms, 18 k-points, bands at 12 k-points): 16 to 56 s each on 16 vCPUs, summing to 98 s.", "Together these used 1.8 vCPU-hours."]}}